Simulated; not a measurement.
{"formula": "Zn2SnSiN4", "space_group": "I-4", "property": "refractive index and optical absorption", "method": {"name": "r²SCAN by independent particles, moved to HSE06's gap, without excitons, local fields, phonons or spin–orbit coupling", "program": "dft", "known_error": "In our tests on 54 crystals with direct gaps over 1.2 eV, it missed the refractive index measured below the gap by 3% on average, while Abbe numbers were about a quarter too high, and absorption near the edge was often only half the measured."}, "notes": ["The onsets share the error of HSE06's gap. In our tests on 150 semiconductors to which it gave 1 to 4 eV, HSE06 missed the measured gap by 0.3 eV on average, and was up to about 1 eV too narrow in ionic ones.", "The remaining notes are on the crystal's structure and ground state.", "The gap in r²SCAN is typically 20 to 30% too narrow, by our tests."], "structure": {"cell": {"a": 4.589, "c": 8.936}, "sites": [["Zn", "2a", 0, 0, 0], ["Zn", "2c", 0, 0.5, 0.25], ["Sn", "2b", 0, 0, 0.5], ["Si", "2d", 0, 0.5, 0.75], ["N", "8g", 0.2197, 0.2762, 0.8626]], "relaxed_in": "r²SCAN", "starting_structure": "a calculated one from the Open Quantum Materials Database"}, "values": {"refractive_index_at_long_wavelengths": 2.27, "electronic_permittivity": 5.17, "refractive_index_at_589_nm": 2.37, "birefringence_at_long_wavelengths": 0.006, "birefringence_at_589_nm": 0.005, "abbe_number": 15, "onset_of_direct_absorption_at_1_per_μm_eV": 2.89, "onset_above_band_gap_eV": 0.12, "onset_of_direct_absorption_at_10_per_μm_eV": 3.78, "direct_absorption_at_589_nm_per_μm": 0, "efficiency_of_an_ideal_solar_cell_0.5_μm_thick_by_direct_absorption_percent": 5.5}, "ground_state": {"method": "r²SCAN", "program": "dft", "energy_above_hull_meV_per_atom": 26, "magnetic_order": "none"}, "notes_on_the_results": {"notes": ["Every transition is moved up by 0.91 eV, which makes the least direct gap 2.87 eV, as in HSE06. The band gap in HSE06 is 2.77 eV, and without phonons nothing is absorbed between the two.", "The transition across r²SCAN's least direct gap, at Γ, is allowed: its Kane energy 2|p|²/m is 5.23 eV, as a mean over polarisations (7.8 across c and 0.00 along c). That is summed over the 2 transitions within about 0.03 eV of the lowest. Another strong transition lies only 0.11 eV higher, and isn't counted.", "Some polarisation reaches 1 per μm at 2.88 eV, and at 2.97 eV all of them do, a spread of 0.09 eV. By axis, it is first reached at 2.88 eV across c and 2.97 eV along c.", "Up to 10 eV, the mean ε₂, smoothed, has peaks of 4.1 at 5.6 eV, 5.7 at 7.1 eV, 6.3 at 8.8 eV and 6.4 at 9.4 eV.", "Sunlight (AM1.5G) offers 3.4 mA/cm² above the band gap of 2.77 eV, of which a film 500 nm thick on a mirror, with no reflection at its front, absorbs 2.4 by direct transitions. With only the radiative loss of a perfect absorber with that gap, a film's efficiency would be 5.5%."]}, "run_times": {"this_property": ["HSE06 single point with band energies (8 atoms, 5×5×5 k-mesh, bands at 5 k-points): 16 s on 16 vCPUs (AMD EPYC).", "r²SCAN single point with independent-particle optics, 2 runs (8 atoms, 6×6×6 k-mesh): 10 s (1 k-point for the optics, 12 empty bands) and 81 s (23 empty bands) on 4 vCPUs (AMD EPYC).", "Together these used 10 vCPU-minutes."]}}